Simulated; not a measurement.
{"material": "amorphous SiO₂/largely crystalline HfO₂ with an oxide layer of 50% Nb and 50% W", "family": "dipole layers between amorphous silica and largely crystalline hafnia", "design": {"dopant": "W", "codopant": "Nb", "share": 50}, "added_cations_1e14_per_cm2": {"Nb": 3.63, "W": 3.63}, "method": "Learned potentials made this structure. NEP89 quenched the two films, and PET-MAD relaxed them, and then, with every mass set to 25 u, melted the middle of the stack at 5000 K, held it at 3200 K for 4.5 ps, cooled it to 1400 K in 9 ps and then to 100 K, and relaxed it. r²SCAN at 500 eV (PAW, Γ point, dipole correction) then relaxed it for up to 12 steps, towards 0.12 eV/Å. Atoms tagged 0 stayed where the potentials put them, and those tagged 2 moved as one body. The undoped stacks' and crystalline oxides' values were calculated beforehand in the DFT code, with the same PAW files. A threshold shift is the vacuum step of a blank, which is the same stack with a layer of HfO₂, less this stack's.", "check_against_measurements": "This method missed its check: for six elements, differences between mean shifts were 0.32 V off, where 0.25 was allowed and predicting no change gives 0.44. That supports a large change's direction, and not its size. The other quantities are unchecked. No measured shift was compared for Nb. No measured shift was compared for W.", "limits": "There is no silicon channel, gate metal or fixed charge, and the layer was put at the interface by hand. The potentials have no explicit long-range electrostatics. PET-MAD's energies favour large dipoles more than r²SCAN's do, so it probably exaggerates differences between layers. The slab's free faces can set its gap. The melt's height is fixed by an assumed volume for each oxide, which the added thickness mostly repeats.", "note": "This is one small glass. Its step scatters from glass to glass by 0.6 to 1.2 V, depending on the layer, so only the mean of many is a prediction. A state's shares are as the DFT code divides it among the atoms, and another division would give other shares.", "zero_of_the_shifts": "The blank only adds HfO₂ to HfO₂, which should shift nothing, yet its vacuum step lies 0.26 ± 0.05 V from that of the stack with no layer, for an unknown cause. So the zero of these shifts is unsure by about that much, and those from the blank were mostly more negative than the measured ones. This layer's mean shift is negative from the blank and positive from the stack with no layer, so the calculation doesn't show which way it moves a threshold.", "threshold_shift_of_all_cells_V": {"mean": -0.251, "standard_error": 0.067, "cells": 125, "mean_from_the_stack_with_no_layer": 0.015}, "r2SCAN": {"vacuum_step_hafnia_less_silica_eV": -1.78, "slab_gap_eV": 3.203, "highest_filled_state_shares": {"Si": 0.0, "O": 0.94, "Hf": 0.05, "Nb": 0.0, "W": 0.0}, "lowest_empty_state_shares": {"Si": 0.0, "O": 0.38, "Hf": 0.08, "Nb": 0.0, "W": 0.54}, "threshold_shift_V": 0.175, "largest_force_left_eV_per_angstrom": 0.077, "dopants": {"Nb": {"effective_coordination_number": 4.56, "oxygen_bond_angstrom": 1.916, "share_of_its_oxygens_on_Si": 0.17, "share_of_its_oxygens_on_Hf": 0.56}, "W": {"effective_coordination_number": 4.76, "oxygen_bond_angstrom": 1.842, "share_of_its_oxygens_on_Si": 0.16, "share_of_its_oxygens_on_Hf": 0.58}}, "Si_O_Si_bridges": 45, "oxygens_on_one_Si": 6, "O_O_bonds": 0}, "structure_from_the_learned_potentials": {"cell_angstrom": [10.5, 10.5, 31.0], "elements": "Si Si O O Si O O Si O Si Si Si O O O O Si Si O O O O Si O O O O O Si O Si O O O O O Si O Si O Si O O O O O O O O O Si O Si Si Si Si O Si O O O O O Si Si O O O O O O Si O Hf O Hf O O O O O O O O O Hf O Hf Hf O O O O O O Hf Hf O Hf Hf O O O O O O Hf Hf O Hf Hf Hf O O Hf O Hf O O Hf O Hf O O Hf Hf O Hf O O O O O O Hf O O O O Hf O Hf O O O O Nb O O O O O O Nb O O O O W W W O W Nb O O O O O Nb O O O O", "tags": "011000010001101000101101010110100101011010111000000101110001111011010101222121111121211212211212111121122221112122212222222212112221112211221111111111111111111111111111111111", "positions_angstrom": [[4.136, 7.156, 6.662], [5.674, 1.291, 11.601], [6.806, 1.985, 10.613], [8.192, 3.64, 8.981], [0.783, 10.255, 6.314], [3.46, 0.611, 9.346], [5.888, 6.121, 8.881], [3.014, 5.471, 12.729], [10.328, 5.417, 8.259], [1.398, 2.364, 6.808], [1.23, 7.497, 6.234], [5.639, 6.685, 13.852], [5.751, 10.176, 11.483], [1.045, 3.868, 6.384], [2.332, 3.16, 10.029], [9.166, 0.664, 9.18], [3.33, 0.616, 7.739], [4.938, 7.411, 9.278], [4.135, 6.274, 13.535], [4.761, 0.127, 7.2], [3.828, 1.714, 14.464], [6.711, 5.668, 13.224], [5.347, 4.935, 7.859], [4.953, 4.094, 18.024], [4.253, 4.158, 8.768], [5.538, 10.496, 17.814], [7.31, 9.97, 7.415], [1.698, 6.442, 12.744], [5.996, 8.596, 11.671], [4.71, 5.647, 6.543], [8.113, 3.002, 10.483], [0.608, 2.029, 8.189], [0.932, 1.259, 5.679], [1.259, 0.994, 10.545], [3.703, 7.352, 8.221], [1.75, 5.849, 9.644], [5.804, 9.42, 7.484], [3.567, 5.082, 11.26], [8.167, 5.085, 12.882], [8.168, 1.87, 7.034], [10.485, 1.551, 9.66], [9.794, 10.191, 6.911], [6.141, 1.732, 13.097], [4.092, 1.755, 11.429], [2.666, 4.115, 13.582], [0.265, 6.257, 5.79], [1.03, 7.616, 7.863], [5.348, 8.243, 6.416], [2.071, 10.156, 7.333], [5.714, 8.797, 8.987], [7.937, 3.423, 7.407], [9.665, 2.51, 10.686], [8.584, 0.428, 7.658], [2.794, 1.64, 10.415], [2.919, 4.666, 9.816], [9.018, 7.702, 11.481], [6.418, 3.913, 7.23], [10.377, 4.962, 6.697], [2.784, 7.264, 5.806], [4.892, 7.621, 10.898], [7.535, 8.244, 11.206], [7.924, 4.084, 11.653], [5.093, 3.692, 14.741], [0.256, 6.779, 9.028], [3.475, 3.32, 14.73], [5.89, 8.171, 13.234], [2.973, 2.084, 7.11], [9.758, 7.459, 10.024], [0.846, 8.879, 5.463], [9.069, 6.329, 12.331], [8.918, 4.305, 6.452], [5.45, 2.087, 14.504], [3.473, 0.384, 25.473], [10.093, 7.382, 24.009], [5.959, 2.133, 23.709], [0.494, 7.28, 19.753], [5.957, 5.632, 23.716], [3.977, 5.491, 19.903], [0.393, 8.23, 17.801], [2.917, 8.781, 16.721], [2.067, 0.763, 21.401], [4.026, 2.246, 19.85], [0.708, 9.13, 23.717], [3.017, 5.963, 16.232], [0.706, 5.633, 23.722], [3.101, 4.704, 17.821], [7.265, 7.726, 21.035], [2.18, 2.133, 25.101], [5.564, 3.75, 19.875], [8.722, 3.881, 25.478], [8.682, 2.138, 23.514], [7.426, 0.296, 21.315], [9.943, 0.369, 21.886], [3.435, 2.139, 23.517], [0.324, 5.691, 15.964], [10.093, 3.882, 24.006], [8.483, 1.982, 21.35], [4.461, 0.532, 21.974], [10.477, 4.026, 19.544], [8.397, 5.878, 21.341], [5.958, 9.131, 23.714], [6.952, 7.146, 18.314], [7.216, 2.751, 20.065], [3.434, 9.13, 23.52], [3.471, 3.882, 25.476], [8.68, 5.631, 23.521], [2.179, 5.631, 25.106], [3.405, 9.266, 21.372], [1.606, 3.378, 18.46], [8.531, 9.214, 21.449], [2.179, 9.131, 25.104], [0.598, 0.318, 20.038], [8.722, 0.385, 25.468], [8.72, 7.382, 25.479], [7.428, 9.13, 25.102], [2.016, 7.656, 21.164], [10.096, 0.382, 24.001], [6.28, 3.881, 25.527], [3.43, 5.631, 23.519], [7.43, 2.133, 25.098], [3.47, 7.381, 25.474], [4.846, 0.383, 24.003], [6.283, 0.384, 25.527], [1.03, 3.88, 25.533], [2.822, 5.749, 21.482], [7.428, 5.631, 25.104], [6.579, 5.398, 20.515], [10.054, 9.719, 16.604], [1.033, 0.383, 25.527], [1.03, 7.384, 25.537], [6.28, 7.383, 25.53], [6.475, 8.887, 16.081], [1.101, 5.403, 20.559], [10.069, 2.089, 20.037], [4.842, 3.882, 24.002], [8.682, 9.128, 23.519], [2.432, 9.697, 19.518], [2.238, 3.555, 21.664], [0.708, 2.134, 23.714], [4.843, 7.38, 24.003], [7.928, 5.349, 16.385], [5.531, 7.158, 19.961], [4.459, 7.343, 21.825], [4.769, 3.589, 21.875], [9.414, 5.958, 19.609], [5.85, 6.656, 15.451], [1.795, 7.32, 16.62], [3.052, 0.793, 17.459], [0.361, 0.648, 18.02], [0.738, 8.236, 15.151], [2.343, 9.283, 12.889], [9.496, 4.022, 17.774], [10.013, 9.142, 20.018], [1.607, 1.637, 16.825], [6.337, 1.485, 15.709], [8.905, 4.441, 14.182], [9.335, 4.017, 21.596], [2.728, 3.321, 16.175], [9.669, 4.393, 15.975], [7.298, 7.017, 16.589], [3.358, 2.151, 21.493], [8.532, 10.472, 15.44], [7.065, 10.468, 16.59], [1.092, 8.188, 13.251], [4.464, 7.672, 18.272], [8.297, 10.236, 17.889], [10.018, 8.712, 12.259], [0.105, 2.905, 15.742], [0.969, 0.389, 15.642], [3.984, 9.5, 18.237], [8.793, 7.892, 16.233], [9.77, 7.348, 21.879], [1.772, 6.328, 18.355], [4.893, 9.191, 20.085]]}, "structure_after_r2SCAN": {"cell_angstrom": [10.5, 10.5, 31.0], "elements": "Si Si O O Si O O Si O Si Si Si O O O O Si Si O O O O Si O O O O O Si O Si O O O O O Si O Si O Si O O O O O O O O O Si O Si Si Si Si O Si O O O O O Si Si O O O O O O Si O Hf O Hf O O O O O O O O O Hf O Hf Hf O O O O O O Hf Hf O Hf Hf O O O O O O Hf Hf O Hf Hf Hf O O Hf O Hf O O Hf O Hf O O Hf Hf O Hf O O O O O O Hf O O O O Hf O Hf O O O O Nb O O O O O O Nb O O O O W W W O W Nb O O O O O Nb O O O O", "tags": "011000010001101000101101010110100101011010111000000101110001111011010101222121111121211212211212111121122221112122212222222212112221112211221111111111111111111111111111111111", "positions_angstrom": [[4.136, 7.156, 6.662], [5.636, 1.361, 11.593], [6.796, 2.05, 10.642], [8.192, 3.64, 8.981], [0.783, 10.255, 6.314], [3.46, 0.611, 9.346], [5.888, 6.121, 8.881], [2.951, 5.621, 12.657], [10.328, 5.417, 8.259], [1.398, 2.364, 6.808], [1.23, 7.497, 6.234], [5.584, 6.799, 13.781], [5.715, 10.254, 11.442], [1.045, 3.868, 6.384], [2.313, 3.175, 10.004], [9.166, 0.664, 9.18], [3.33, 0.616, 7.739], [4.938, 7.411, 9.278], [4.071, 6.426, 13.463], [4.761, 0.127, 7.2], [3.695, 1.907, 14.456], [6.62, 5.75, 13.141], [5.347, 4.935, 7.859], [4.831, 4.397, 17.961], [4.253, 4.158, 8.768], [5.409, 10.71, 17.748], [7.31, 9.97, 7.415], [1.656, 6.617, 12.623], [5.977, 8.677, 11.611], [4.71, 5.647, 6.543], [8.113, 3.044, 10.492], [0.608, 2.029, 8.189], [0.932, 1.259, 5.679], [1.248, 1.007, 10.538], [3.703, 7.352, 8.221], [1.74, 5.856, 9.626], [5.804, 9.42, 7.484], [3.549, 5.137, 11.23], [8.097, 5.207, 12.831], [8.168, 1.87, 7.034], [10.474, 1.562, 9.657], [9.794, 10.191, 6.911], [6.039, 1.808, 13.105], [4.06, 1.814, 11.408], [2.55, 4.302, 13.541], [0.265, 6.257, 5.79], [1.03, 7.616, 7.863], [5.348, 8.243, 6.416], [2.071, 10.156, 7.333], [5.714, 8.797, 8.987], [7.937, 3.423, 7.407], [9.654, 2.52, 10.689], [8.584, 0.428, 7.658], [2.775, 1.656, 10.395], [2.908, 4.676, 9.798], [8.982, 7.805, 11.417], [6.418, 3.913, 7.23], [10.377, 4.962, 6.697], [2.784, 7.264, 5.806], [4.873, 7.661, 10.889], [7.504, 8.339, 11.112], [7.941, 4.173, 11.619], [4.989, 3.873, 14.652], [0.256, 6.779, 9.028], [3.37, 3.524, 14.686], [5.9, 8.276, 13.179], [2.973, 2.084, 7.11], [9.737, 7.471, 9.99], [0.846, 8.879, 5.463], [8.997, 6.468, 12.324], [8.918, 4.305, 6.452], [5.323, 2.26, 14.467], [3.225, 0.673, 25.399], [9.845, 7.671, 23.935], [5.711, 2.422, 23.635], [0.31, 7.549, 19.657], [5.709, 5.92, 23.642], [3.787, 5.756, 19.822], [0.262, 8.511, 17.718], [2.765, 9.075, 16.666], [1.858, 1.063, 21.313], [3.835, 2.527, 19.776], [0.46, 9.419, 23.643], [2.91, 6.255, 16.176], [0.457, 5.922, 23.648], [2.968, 4.985, 17.766], [7.077, 8.003, 20.953], [1.932, 2.422, 25.027], [5.391, 4.021, 19.812], [8.473, 4.17, 25.404], [8.434, 2.426, 23.44], [7.25, 0.582, 21.235], [9.753, 0.637, 21.812], [3.187, 2.428, 23.443], [0.202, 5.924, 15.905], [9.844, 4.171, 23.932], [8.315, 2.259, 21.276], [4.242, 0.819, 21.894], [10.334, 4.28, 19.476], [8.214, 6.149, 21.255], [5.71, 9.42, 23.64], [6.806, 7.394, 18.25], [7.05, 3.05, 20.011], [3.185, 9.419, 23.446], [3.223, 4.171, 25.402], [8.431, 5.92, 23.447], [1.931, 5.92, 25.032], [3.205, 9.534, 21.287], [1.469, 3.659, 18.412], [8.337, 9.49, 21.365], [1.931, 9.42, 25.03], [0.404, 0.577, 19.947], [8.474, 0.674, 25.394], [8.472, 7.671, 25.405], [7.18, 9.419, 25.028], [1.822, 7.932, 21.079], [9.848, 0.671, 23.927], [6.032, 4.17, 25.453], [3.182, 5.92, 23.445], [7.182, 2.422, 25.024], [3.222, 7.67, 25.4], [4.598, 0.672, 23.929], [6.034, 0.673, 25.453], [0.782, 4.169, 25.459], [2.633, 6.028, 21.398], [7.18, 5.92, 25.03], [6.383, 5.672, 20.47], [9.921, 9.983, 16.528], [0.785, 0.672, 25.453], [0.782, 7.673, 25.463], [6.032, 7.672, 25.456], [6.339, 9.104, 16.002], [0.918, 5.699, 20.484], [9.896, 2.356, 19.962], [4.594, 4.171, 23.928], [8.434, 9.417, 23.445], [2.241, 9.963, 19.45], [2.003, 3.821, 21.553], [0.46, 2.423, 23.64], [4.595, 7.669, 23.929], [7.858, 5.615, 16.326], [5.358, 7.428, 19.887], [4.25, 7.617, 21.753], [4.546, 3.877, 21.807], [9.237, 6.218, 19.528], [5.773, 6.822, 15.382], [1.671, 7.587, 16.551], [2.924, 1.07, 17.436], [0.207, 0.926, 17.936], [0.653, 8.45, 15.043], [2.28, 9.46, 12.79], [9.356, 4.233, 17.714], [9.823, 9.408, 19.931], [1.486, 1.89, 16.753], [6.206, 1.732, 15.708], [8.81, 4.578, 14.145], [9.165, 4.293, 21.558], [2.639, 3.581, 16.134], [9.565, 4.611, 15.924], [7.186, 7.271, 16.528], [3.148, 2.434, 21.413], [8.387, 10.701, 15.355], [6.94, 10.687, 16.522], [1.04, 8.355, 13.151], [4.303, 7.926, 18.209], [8.166, 10.482, 17.822], [9.973, 8.856, 12.147], [0.041, 3.144, 15.694], [0.857, 0.62, 15.585], [3.833, 9.771, 18.175], [8.679, 8.156, 16.176], [9.558, 7.631, 21.812], [1.599, 6.58, 18.269], [4.706, 9.464, 20.025]]}, "run_times": ["melt and quench of 2 cells with the learned potential PET-MAD, 64 runs (174 atoms): 2,181 to 5,642 s each on 4 vCPUs (AMD EPYC, Intel Xeon).", "r²SCAN relaxation, 128 runs (174 atoms): 111 to 949 s each on 16 vCPUs (AMD EPYC, Intel Xeon).", "HSE06 single point, 4 runs (174 atoms): 442 to 530 s each on 16 vCPUs (AMD EPYC)."]}